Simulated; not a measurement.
{"formula": "V15Mo", "space_group": "Cmmm", "property": "relaxed structure and formation energy", "method": {"name": "r²SCAN", "program": "dft", "known_error": "On magnetic metals in our tests, it missed measured formation enthalpies by 0.08 eV per atom and volumes by 2% on average. Its competing phases and elements may have used any of our builds. Put on one zero, their energies agreed within 0.13 meV per atom in nine of ten, but about one magnetic run in fifty ended in another state."}, "notes": ["A learned potential took the relaxation's first steps, and DFT finished it. No distortion of lower symmetry was looked for, except any that an order of spins or orbitals brings, so the crystal may be unstable against one.", "The hull is built from a list of measured and predicted phases of these elements, in the same method. Most of those were relaxed by a learned potential and then loosely by DFT, which in a few left the potential's cell as it was.", "In our tests the cohesive energies of 22 transition metals missed by 0.4 eV per atom on average, and a compound carries its elements' errors in proportion.", "The states at the Fermi level are averaged over about 0.1 eV.", "A label such as V1 counts that element's sites, in the structure's order.", "The formation energy is relative to bcc V and bcc Mo.", "Our list of phases has no other structure of this formula, so none was compared."], "caution": "Some of these results are doubtful; see the notes after them.", "structure": {"cell": {"a": 6.012, "b": 8.506, "c": 8.47}, "sites": [["V", "2a", 0, 0, 0], ["V", "2b", 0.5, 0, 0], ["V", "2c", 0.5, 0, 0.5], ["V", "4e", 0.25, 0.25, 0], ["V", "4f", 0.25, 0.25, 0.5], ["V", "8n", 0, 0.2535, 0.2465], ["V", "8o", 0.2498, 0, 0.2508], ["Mo", "2d", 0, 0, 0.5]], "relaxed_in": "r²SCAN", "before_relaxation": {"source": "a guess, made by putting other elements into another crystal's structure, and relaxing or resizing it with learned potentials", "space_group": "Cmmm", "cell": {"a": 5.992, "b": 8.453, "c": 8.464}, "sites": [["V", "2a", 0, 0, 0], ["V", "2b", 0.5, 0, 0], ["V", "2c", 0.5, 0, 0.5], ["V", "4e", 0.25, 0.25, 0], ["V", "4f", 0.25, 0.25, 0.5], ["V", "8n", 0, 0.2526, 0.2465], ["V", "8o", 0.2513, 0, 0.2478], ["Mo", "2d", 0, 0, 0.5]]}}, "values": {"formation_energy_eV_per_atom": -0.023, "energy_above_hull_meV_per_atom": 14, "cohesive_energy_eV_per_atom": 4.75, "band_gap_eV": 0.0, "states_at_fermi_level_per_eV_per_atom": 1.45, "unenhanced_sommerfeld_coefficient_mJ_per_K2_per_mol_of_atoms": 3.43, "density_g_per_cm3": 6.59, "volume_Å3_per_atom": 13.54, "magnetic_order": "antiferromagnetic", "kind_of_order_is_decided_in_this_method": true, "net_moment_μB_per_formula_unit": 0.0, "dimensions_of_bonding": 3, "is_polar": false, "nearest_neighbours_Å": {"V–V": 2.57, "V–Mo": 2.59}, "neighbours": {"V1, V2 and V4": "14 V (8 at 2.57 to 2.60 and 6 at 2.96 to 3.01 Å)", "V3": "12 V (4 at 2.59, 4 at 2.60 and 4 at 3.00 Å) and 2 Mo at 3.01 Å", "V5": "2 Mo at 2.60 Å and 12 V (6 at 2.60 to 2.62 and 6 at 3.00 to 3.01 Å)", "V6": "13 V (8 at 2.57 to 2.63 and 5 at 2.96 to 3.01 Å) and 1 Mo at 3.04 Å", "V7": "13 V (7 at 2.58 to 2.63 and 6 at 3.00 to 3.01 Å) and 1 Mo at 2.59 Å", "Mo": "14 V (8 at 2.59 to 2.60 and 6 at 3.01 to 3.04 Å)"}, "lowest_mixture_of_other_formulas": [{"formula": "V14Mo", "space_group": "P-1", "share_of_atoms": 0.938, "formation_energy_eV_per_atom": -0.04, "structure_is_from": "our own calculations"}, {"formula": "V", "share_of_atoms": 0.062}], "energy_above_that_mixture_meV_per_atom": 14}, "notes_on_the_results": {"notes": ["The relaxed crystal is itself among the listed phases, one built by analogy with a form of VW₁₄Mo.", "DFT often gives a metal weak moments that the real one lacks, so this one's may not be real.", "In its magnetic order, a distortion shifts atoms by up to 0.01 Å, which is averaged out in the structure that is given."]}, "run_times": {"relaxation_and_ground_state": ["The learned potential PET-OMat, first guess at the structure, which DFT may not use (16 atoms): 11 s on 4 vCPUs (AMD EPYC).", "r²SCAN single point (16 atoms, 48 k-points, spin-polarised): 5.3 min on 4 vCPUs (AMD EPYC).", "r²SCAN relaxation, 5 runs (spin-polarised): from 44 s (16 atoms, 245 k-points, 5 steps) to 6.8 min (32 atoms, 512 k-points, 5 steps) on 16 vCPUs (AMD EPYC), summing to 15 min.", "r²SCAN single point (16 atoms, 144 k-points, light settings): 13 s on 4 vCPUs (AMD EPYC).", "r²SCAN single point, 20 runs: from 11 s (16 atoms, 144 k-points, spin-polarised, light settings) to 3.9 min (32 atoms, 512 k-points, spin-polarised) on 16 vCPUs (AMD EPYC), summing to 13 min.", "r²SCAN single point with band energies (32 atoms, 512 k-points, bands at 108 k-points, spin-polarised): 5.2 min on 16 vCPUs (AMD EPYC).", "Together these used 9.3 vCPU-hours."]}}